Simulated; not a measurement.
{"formula": "LiSrAlF6", "space_group": "P-31c", "property": "the elastic constants, and the bulk, shear and Young's moduli", "method": {"name": "small strains, starting from the crystal as relaxed in rVV10", "program": "VASP 6.6.1", "run_in": "rVV10", "as_run": ["VASP strained the relaxed crystal, in rVV10."], "in_general": "The cell is strained slightly along each independent direction, its atoms are relaxed, and the elastic constants are read from the stresses, in the ground state's own method and magnetic order. The moduli are Hill's means for a dense polycrystal at 0 K. They say how a perfect crystal gives at first, and nothing of when it yields or breaks. Our DFT code, VASP or ABINIT gives the forces and stresses, and our own scripts fit the constants to them. Outside our DFT code they also relax the atoms, and they correct VASP's stress for its cutoff."}, "notes": ["VASP strained the relaxed crystal, in rVV10."], "caution": "Some of these results are doubtful; see the notes after them.", "values": {"bulk_modulus_in_GPa": null, "shear_modulus_in_GPa": null, "Young's_modulus_in_GPa": null}, "structure": {"cell": {"a": 5.108, "c": 10.309}, "sites": [["Li", "2c", "1/3", "2/3", 0.25], ["Sr", "2b", 0, 0, 0], ["Al", "2d", "2/3", "1/3", 0.25], ["F", "12i", 0.027, 0.3857, 0.6479]], "relaxed_in": "rVV10", "starting_structure": "a calculated one from the Materials Project"}, "notes_on_the_results": {"notes": ["Stiffness: no reliable result. Two cells with opposite strains lie on average 0.07 meV per atom lower than they would if their stress were linear in the strain, so the stresses give no reliable elastic constants. That happens where the atoms are about to shift off their places, and any strain of that kind tips them.", "A linear fit to the stresses all the same gives, in GPa, C₁₁ = 105, C₁₂ = 41.1, C₁₃ = 47.9, C₃₃ = 98.7, C₄₄ = 45.2, C₁₅ = 20.1 (atoms relaxed under strains of about 1%, x along a and y in the plane of a and b). Hill's mean of those gives a bulk modulus of 64.8 GPa and a shear modulus of 31.3 GPa. These numbers may be far off, and don't count as results."]}, "run_times": {"this_calculation": ["The learned potential PET-OMat, finite-difference Hessian to precondition DFT's relaxation, 5 runs (18 atoms): 9 to 14 s each on 4 vCPUs (AMD EPYC), summing to 59 s.", "VASP, rVV10 relaxation in a fixed cell for the elastic constants, 5 runs (18 atoms, 108 k-points): from 1.8 min (2 steps) to 3.6 min (3 steps) on 32 vCPUs, summing to 14 min.", "Together these used 7.7 vCPU-hours."]}}